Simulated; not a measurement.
{"formula": "PbIBr", "space_group": "Pnma", "property": "point defect", "of": {"defect": "O on Br's site"}, "method": {"name": "HSE06 supercell at one k-point, with the atoms held where r²SCAN+rVV10 left them after a search in PBEsol, and corrected for its size", "program": "VASP 6.6.1, with our DFT code for the band gap and the permittivities, and pydefect 0.10.1 for the correction", "known_error": "Only two deep acceptors' levels were checked, which were 0.06 and 0.13 eV deeper than measured."}, "notes": ["Charges from +1 to −1 were calculated, in a supercell of 48 atoms whose images lie 12.4 Å apart. There, at one mean-value k-point, away from Γ, VASP relaxed ten defect structures with PBEsol, and then, with r²SCAN+rVV10, the best at each charge that the defect held. A relaxation stops, often at its first step in the second functional, once it is predicted to gain under 4 meV more in the first or 8 meV in the second, and that gain is counted. One that runs out of steps may have up to 50 meV left. The size correction (after Kumagai and Oba) uses a static permittivity of 22 to 60 by axis.", "In such a compound of Pb, HSE06's gap may be too wide as well as too narrow, and the levels' depths err with it.", "The remaining notes are on the crystal's structure and ground state.", "Without spin–orbit coupling, the gap in r²SCAN+rVV10 of a halide of Tl or Pb is typically about 10% too narrow.", "With spin–orbit coupling a gap in r²SCAN+rVV10 is usually too narrow, so it needn't be nearer the real one than the gap without."], "caution": "Some of these results are doubtful; see the notes after them.", "structure": {"cell": {"a": 8.664, "b": 4.443, "c": 10.485}, "sites": [["Pb", "4c", 0.1639, 0.25, 0.1546], ["I", "4c", 0.0004, 0.25, 0.6708], ["Br", "4c", 0.3428, 0.25, 0.4464]], "relaxed_in": "r²SCAN+rVV10", "starting_structure": "a calculated one from the Materials Project"}, "values": {"host_band_gap_eV": 3.26, "stable_charges": [1, -1], "transition_levels": [{"charges": "+1/-1", "above_valence_band_eV": 0.81, "below_conduction_band_eV": 2.45}]}, "ground_state": {"method": "r²SCAN+rVV10", "program": "our DFT code", "energy_above_hull_meV_per_atom": 0, "magnetic_order": "none"}, "notes_on_the_results": {"notes": ["VASP then ran HSE06 on four of the defect's structures and on the perfect cell, with the atoms held. Those are the states that were stable in r²SCAN or might become so, and the hybrid hasn't tested any other charge. The valence-band top is the perfect cell's highest level, moved by r²SCAN's step from its k-point to the true top, and the gap of 3.3 eV is HSE06's by our DFT code. These values leave out spin–orbit coupling, which narrows the ground state's gap by 0.75 eV.", "As the Fermi level rises through the gap, the defect's charge goes from +1 to −1. (+1/−1) lies 0.81 eV above the valence-band top and 2.45 eV below the conduction-band bottom. It takes more than one electron at once (negative U), and there the charge 0 lies 0.63 eV higher.", "Counting from the valence-band top, the study from r²SCAN+rVV10's energies, in the same gap, has (+1/−1) at 0.66 eV.", "At a charge of −1, it has 3 Pb at 2.27 Å, where Br had 4 Pb at 2.98 to 3.43 Å (of which 1 Pb is now 4.07 Å away), and lies 0.5 Å off the site. At a charge of +1, it has 1 I at 1.95 Å and 2 Pb at 2.39 Å, where Br had 4 Pb at 2.98 to 3.43 Å (of which 2 Pb are now 5.32 to 5.60 Å away), and lies 2.4 Å off the site.", "At a charge of +1 it has moved so far that it is really an interstitial beside a vacancy. Only the nearest neighbours are listed, so longer bonds may be left out."]}, "run_times": {"this_property": ["Our DFT code, r²SCAN single point, 2 runs (12 atoms): 7 s (45 k-points) and 16 s (108 k-points) on 4 vCPUs (AMD EPYC).", "Our DFT code, r²SCAN single point with band energies, 3 runs (12 atoms): from 15 s (45 k-points, bands at 64 k-points) to 43 s (72 k-points, bands at 4 k-points) on 4 vCPUs, summing to 81 s.", "Our DFT code, r²SCAN single point with band energies (12 atoms, 45 k-points, bands at 27 k-points): 3 s on one H100 GPU.", "Our DFT code, HSE06 single point with band energies (12 atoms, 45 k-points, bands at 7 k-points): 3.0 min on 16 vCPUs (Intel Xeon).", "Our DFT code, r²SCAN DFPT Γ-point phonons, permittivity and Born charges with their ground state (12 atoms, 45 k-points, 84-point k-mesh for the density and further k-points of its own for the field's response): 6 s on one H100 GPU.", "Our DFT code, r²SCAN DFPT Γ-point phonons with their ground state (12 atoms, 96 k-points): 46 s on 16 vCPUs (AMD EPYC).", "pydefect, finite-size charge corrections, 20 runs: 2 to 3 s each on 4 vCPUs, summing to 46 s.", "Its runs, timed or not, include those on the perfect crystal, and the semilocal search for the defect's structures."]}}